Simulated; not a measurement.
{"formula": "Ba2FeIr3O12", "space_group": "R-3m", "property": "magnetic ground state among collinear orders", "method": {"name": "r²SCAN", "program": "The DFT code, and the DFT code for spin–orbit coupling, in r²SCAN's locally collinear form", "known_error": "On oxides and halides that come out as metals without a U in our tests, it told rightly whether a magnet has a net moment or is an antiferromagnet in 25 of 44, and gave moments to 32 of 38 that have no magnetic order. Its competing phases and elements may have used any of our builds. Put on one zero, their energies agreed within 0.13 meV per atom in nine of ten, but about one magnetic run in fifty ended in another state."}, "notes": ["The moments are spins alone, and a site's is that within a sphere whose radius is about 0.4 of its atom's shortest bond. That holds only a third to three quarters of a 4d or 5d ion's spin.", "A label such as O1 counts that element's sites, in the structure's order.", "The values with spin–orbit coupling rest on a further run, with no atom moved and the spins started along c. All the others leave it out.", "Moments that are too large can reverse the polarisation's sign, as they do in iron.", "In our tests r²SCAN made most magnetic metals' net moments too large, a few by over half. A weak moment can be several times too large, and even a large one may not be real.", "Without a U, r²SCAN can turn an insulating oxide or halide with moments into a metal.", "The magnetic orders were compared without spin–orbit coupling, which is strong on Ir, and can change which is lowest."], "caution": "Some of these results are doubtful; see the notes after them.", "values": {"magnetic_order": "ferrimagnetic", "kind_of_order_is_decided_in_this_method": false, "net_moment_μB_per_formula_unit": 1.02, "magnetisation_T": 0.049, "site_moments_μB": {"Fe": -2.5, "Ir": 0.52, "O1": 0.14, "O2": 0.06}, "spin_polarisation_at_fermi_level_percent": -80, "with_spin_orbit": {"sizes_of_spin_moments_μB": {"Fe": 2.43, "Ir": 0.48}, "net_spin_moment_μB_per_formula_unit": 0.15}, "without_it_on_the_same_k_points": {"sizes_of_spin_moments_μB": {"Fe": 2.5, "Ir": 0.53}, "net_spin_moment_μB_per_formula_unit": 1.0}, "list_of_orders": [{"order": "parallel spins on Fe with Ir opposed", "energy_meV_per_magnetic_atom": 0}, {"order": "parallel spins on Fe with Ir opposed (0.7 μB on Ir)", "energy_meV_per_magnetic_atom": 6.9}, {"order": "spins opposed in 2/3 of the Fe–Fe pairs at 6.94 Å (0.6 μB on Ir)", "energy_meV_per_magnetic_atom": 9.8}, {"order": "spins opposed in 1/3 of the Fe–Fe pairs at 6.94 Å", "energy_meV_per_magnetic_atom": 15.6}, {"order": "spins opposed in all of the Fe–Fe pairs at 6.94 Å", "energy_meV_per_magnetic_atom": 31}]}, "structure": {"cell": {"a": 7.031, "c": 16.877}, "sites": [["Ba", "6c", 0, 0, 0.3556], ["Fe", "3a", 0, 0, 0], ["Ir", "9d", 0.5, 0, 0.5], ["O", "18h", 0.1271, 0.8729, 0.9418], ["O", "18h", 0.1343, 0.8657, 0.2022]], "relaxed_in": "r²SCAN", "starting_structure": "a calculated one from the Alexandria database"}, "ground_state": {"method": "r²SCAN", "program": "The DFT code, and the DFT code for spin–orbit coupling, in r²SCAN's locally collinear form", "energy_above_hull_meV_per_atom": 37}, "notes_on_the_results": {"notes": ["By their coarse meshes of k-points, the list's energies can be several meV off.", "The polarisation is averaged over about 0.1 eV, and is negative since it favours the minority spin.", "The crystal's relaxation moved far from the starting structure.", "The magnetic order is undecided, since the lowest states are too close to rank with confidence. One of them has opposed spins and no net moment, and the values are for another. Spins are opposed in all of the Fe–Ir pairs at 3.47 Å and in none of the Ir–Ir pairs at 3.52 Å.", "This is the lowest state found from 19 collinear starts. The list's distances and energies, per Fe or Ir atom, are from rougher runs with fewer k-points, on the structure relaxed from parallel spins. With the two compared states relaxed and with the full k-points, the best other state whose large spins aren't parallel lies 3.4 meV per Fe or Ir atom higher. The list leaves out further states, from +32 up.", "Spin–orbit coupling takes the ground state's density of states at the Fermi level from 0.23 to 0.29 per eV per atom.", "With the coupling, single spins ended up to 30° from their starting order and axis, so its changes include that.", "With spin–orbit coupling, Ir's spin density can point many ways within each atom, and r²SCAN has no unique form for that. The run with it takes the locally collinear form, which follows the spin's direction at each point. The gap and Ir's spin can depend strongly on that choice, and on the code. The projected form, which is the DFT code's default and takes only the spin along one axis, tends to give narrower gaps, and the multicollinear form wider ones. None is known to be the most accurate.", "The integral of the spin density's size, whatever its direction, is 6.19 μB per formula unit with the coupling and 6.65 without it."]}}